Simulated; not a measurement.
{"formula": "Mn2TaTe6", "space_group": "C2/m", "property": "electric field gradients and quadrupole couplings", "method": {"name": "r²SCAN+rVV10", "program": "dft", "known_error": "In our tests on 74 crystals, none a known magnet or with a U, 83 quadrupole couplings lay typically 10% from the measured ones, but small ones can be far off, and in four salts with nearly degenerate d orbitals Fe's Mössbauer splittings were mostly 1.6 to 3 times too large."}, "notes": ["The gradients are for atoms at rest. Vzz is the tensor's principal value of largest size. A coupling is the size of eQVzz/h, for the isotope's tabulated quadrupole moment Q (Stone, IAEA, INDC(NDS)-0833, 2021). A site's number counts its element's sites in the structure's order.", "Spin–orbit coupling is left out, which can move the gradients at and beside Ta and Te. In our tests it moved some heavy elements' by next to nothing, and Bi's in Bi₂Se₃ by over half.", "The gradients are those of the magnetic state, whose order, uneven filling of the orbitals or slight distortion can give a site a gradient or an asymmetry that the structure's symmetry forbids. Where it makes a site's atoms differ, the largest is given. An NQR line leaves out the hyperfine field of that order, which would split it.", "The remaining notes are on the crystal's structure and ground state.", "r²SCAN+rVV10 can give a metal moments that are too large, or that the real one lacks, and can choose the wrong order."], "caution": "Some of these results are doubtful; see the notes after them.", "values": {"sites": {"Mn": {"Vzz_1e21_V_per_m2": 1.4, "asymmetry": 0.48, "Vzz_axis": "at 76° to its shortest bond (to Te)", "isotope": "55Mn", "quadrupole_coupling_size_MHz": 11.2, "highest_NQR_line_MHz": 3.22}, "Ta": {"Vzz_1e21_V_per_m2": 18.2, "asymmetry": 0.43, "isotope": "181Ta", "quadrupole_coupling_size_MHz": 1396, "highest_NQR_line_MHz": 293}, "Te1": {"Vzz_1e21_V_per_m2": -19.3, "asymmetry": 0.07}, "Te2": {"Vzz_1e21_V_per_m2": -9.35, "asymmetry": 0.01}, "Te3": {"Vzz_1e21_V_per_m2": 11.0, "asymmetry": 0.96}}}, "structure": {"cell": {"a": 14.414, "b": 3.827, "c": 9.206, "beta": 105.12}, "sites": [["Mn", "4i", 0.3338, 0, 0.6693], ["Ta", "2a", 0, 0, 0], ["Te", "4i", 0.0259, 0, 0.3076], ["Te", "4i", 0.305, 0, 0.3635], ["Te", "4i", 0.3558, 0, 0.9775]], "relaxed_in": "r²SCAN+rVV10", "starting_structure": "a calculated one from the Open Quantum Materials Database"}, "ground_state": {"method": "r²SCAN+rVV10", "program": "dft", "energy_above_hull_meV_per_atom": 37, "magnetic_order": "ferromagnetic"}, "notes_on_the_results": {"notes": ["By Löwdin's projections, Mn's d orbitals hold 5.50 electrons, and dxy + dx²−y² − (dxz + dyz)/2 − dz² is +0.01, with z along the axis of Vzz. These counts move charge from anions to cations, so they compare only between sites with like neighbours, and to about 0.03 electron. A positive imbalance makes Vzz more positive, but uneven p orbitals, which aren't counted, often outweigh it.", "At Ta, Te1, Te2 and Te3, a coarser mesh of k-points may change the gradient by up to a quarter, or by 0.04 × 10²¹ V/m² where it is small.", "Where the asymmetry is near 1, Vzz's sign and axis say little."]}, "run_times": {"this_property": ["r²SCAN+rVV10 single point with electric field gradients, 2 runs (9 atoms, spin-polarised): 92 s (960 k-points) and 2.3 min (1,620 k-points) on 16 vCPUs (AMD EPYC).", "r²SCAN+rVV10 single point (9 atoms, 640 k-points, spin-polarised): 84 s on 16 vCPUs (AMD EPYC).", "Together these used 83 vCPU-minutes."]}}